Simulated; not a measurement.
{"formula": "Ag2SnSe3", "space_group": "Cmc2_1", "property": "electric field gradients and quadrupole couplings", "method": {"name": "r²SCAN+rVV10", "program": "dft", "known_error": "In our tests on 74 crystals, 83 quadrupole couplings of various elements lay typically 10% from the measured ones, and within 25% four times in five, though small ones can be far off."}, "notes": ["The gradients are for atoms at rest. Vzz is the tensor's principal value of largest size. A site's number counts its element's sites in the structure's order.", "Spin–orbit coupling is left out, which can move the gradients at and beside Sn. In our tests it moved some heavy elements' by next to nothing, and Bi's in Bi₂Se₃ by over half.", "The remaining notes are on the crystal's structure and ground state.", "r²SCAN+rVV10 puts Cu's and Ag's filled d levels too high, so such a compound's gap is typically 0.6 to 1.1 eV too narrow, and can close."], "caution": "The crystal's structure or ground state is in some doubt; see the notes after the results.", "structure": {"cell": {"a": 12.675, "b": 7.4, "c": 7}, "sites": [["Ag", "8b", 0.1614, 0.1543, 0], ["Sn", "4a", 0, 0.3304, 0.4715], ["Se", "4a", 0, 0.3366, 0.8489], ["Se", "8b", 0.1675, 0.1776, 0.3722]], "relaxed_in": "r²SCAN+rVV10", "starting_structure": "a calculated one from the Open Quantum Materials Database"}, "values": {"sites": {"Ag": {"Vzz_1e21_V_per_m2": 4.12, "asymmetry": 0.69, "Vzz_axis": "at 74° to its shortest bond (to Se)"}, "Sn": {"Vzz_1e21_V_per_m2": -12.2, "asymmetry": 0.63}, "Se1": {"Vzz_1e21_V_per_m2": -27.2, "asymmetry": 0.57}, "Se2": {"Vzz_1e21_V_per_m2": 29.8, "asymmetry": 0.03}}}, "ground_state": {"method": "r²SCAN+rVV10", "program": "dft", "energy_above_hull_meV_per_atom": 33, "magnetic_order": "none"}, "notes_on_the_results": {"notes": ["By Löwdin's projections, Ag's d orbitals hold 9.89 electrons, and dxy + dx²−y² − (dxz + dyz)/2 − dz² is +0.01, with z along the axis of Vzz. These counts move charge from anions to cations, so they compare only between sites with like neighbours, and to about 0.03 electron. A positive imbalance makes Vzz more positive, but uneven p orbitals, which aren't counted, often outweigh it.", "The remaining notes are on the crystal's structure and ground state.", "Another structure of this formula, one built by analogy in space group Cc, lies 14 meV per atom below the crystal."]}, "run_times": {"this_property": ["r²SCAN+rVV10 single point with electric field gradients (12 atoms, 120 k-points): 40 s on 4 vCPUs (AMD EPYC).", "r²SCAN+rVV10 single point (12 atoms, 120 k-points): 60 s on 4 vCPUs (AMD EPYC).", "Together these used 6.7 vCPU-minutes."]}}